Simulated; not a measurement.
{"material": "amorphous Si₄₆Sr₃₈Al₁₆ oxide", "family": "silicate glasses and oxynitrides", "design": {"base": "Si", "second": "Al", "second_percent": 16, "third": "Sr", "third_percent": 38, "fourth": null, "fourth_percent": 0, "nitrogen": 0}, "nominal_atomic_percent": {"Al": 6.3, "O": 60.63, "Si": 18.11, "Sr": 14.96}, "method": "The learned potential PET-MAD-S 1.6 cooled 6 melts of about 100 atoms (starting temperature 3900 to 4200 K) at 86 to 93 K/ps, with its pressure corrected to DFT's, to 45% of their starting temperature, and then to 300 K in a few ps. r²SCAN+rVV10 then relaxed each glass's atoms and volume at 0 K. Springs kept the hot anions from pairing. So fast a quench leaves more disorder than a real glass has, and the composition may really crystallise or unmix. VASP then calculated the cells in r²SCAN+rVV10 at one k-point, without spin. A cell counts as relaxed if no force is over 0.15 eV/Å. A learned potential proposes how the ions follow a strain or a field, and directions in which it slides are pinned. That can leave one cell's modulus a fifth too high. The moduli are Voigt's averages, an upper bound. Neighbours are counted within 1.32 times the cation's usual distance to its three nearest anions, and their means are over the cations. The mean bond length averages each kind of bond's median. The formation energy is from the elements' crystals and molecules, whose runs had their own cutoff and k-meshes, with no correction. The electrons' responses are plain r²SCAN's. The spectrum is of independent electrons on a finer mesh, with the empty bands raised by HSE06's shift. Tauc's line is fitted where α is 30,000 to 200,000 per cm, and no gap is given where it ends well below the cells' lowest transitions. The index is at 633 nm, from ε∞ in a finite field, with that spectrum's dispersion.", "check_against_measurements": {"summary": "Against measurements on dense films and bulk glasses of oxides and oxynitrides, this method's mean error, and its root-mean-square error in a change, were: density 1% low and 5% (45 cases); Young's modulus 18% low and 21% (29 cases); index 1% high and 3% (34 cases); dielectric constant κ 3% low and 37% (76 cases); Tauc gap 13% low and 23% (31 cases, and 1 with no value). Over amorphous materials of all sorts, they were 1% high and 2% for 50 bond lengths, and 1% high and 13% for 53 coordination numbers. No formation energy or thermal conductivity was compared.", "properties": {"density": {"bar": "met", "least_change_taken_as_resolved": "12%"}, "Young's modulus": {"bar": "missed, with an error in a change of 21% (23% among films), against a bar of 11% and 64% for predicting no change", "least_change_taken_as_resolved": "26%"}, "refractive index": {"bar": "missed, with an error in a change of 4.1% among films, against a bar of 3.5% and 19% for predicting no change", "least_change_taken_as_resolved": "7%"}, "dielectric constant κ": {"bar": "missed, with an error in a change of 37% (45% among films), against a bar of 15% and 90% for predicting no change", "least_change_taken_as_resolved": "45%"}, "Tauc gap": {"bar": "missed, with an error in a change of 23%, against a bar of 9% and 39% for predicting no change", "least_change_taken_as_resolved": "26%"}, "mean bond length": {"bar": "missed, with an error in a change of 2.7% among films, against a bar of 2% and 22% for predicting no change", "least_change_taken_as_resolved": "4%"}, "mean coordination number": {"bar": "missed, with an error in a change of 13% (15% among films), against a bar of 10% and 69% for predicting no change", "least_change_taken_as_resolved": "17%"}}}, "density_g_per_cm3": {"mean": 3.377, "standard_error": 0.03, "cells": 6}, "youngs_modulus_gpa": {"mean": 66.171, "standard_error": 3.705, "cells": 6}, "refractive_index": {"mean": 1.618, "standard_error": 0.008, "cells": 4}, "static_dielectric_constant": {"mean": 8.589, "standard_error": 0.303, "cells": 4}, "tauc_gap_ev": {"mean": 5.983, "standard_error": 0.063, "cells": 4}, "mean_coordination": {"mean": 5.17, "standard_error": 0.043, "cells": 6}, "mean_bond_length_angstrom": {"mean": 2.156, "standard_error": 0.007, "cells": 6}, "formation_energy_ev_per_atom": {"mean": -3.2, "standard_error": 0.005, "cells": 6}, "reuss_lower_bound_on_youngs_modulus_gpa": 56.507, "neighbours": {"Al": {"O": {"number": 4.158, "median_distance_angstrom": 1.765}}, "O": {"Al": {"number": 0.436, "median_distance_angstrom": 1.765}, "Si": {"number": 1.193, "median_distance_angstrom": 1.63}, "Sr": {"number": 1.727, "median_distance_angstrom": 2.619}}, "Si": {"O": {"number": 4.0, "median_distance_angstrom": 1.63}}, "Sr": {"O": {"number": 7.022, "median_distance_angstrom": 2.619}}}, "spectrum": {"note": "Near and below the gap it includes the defect states that so fast a quench leaves.", "photon_energy_ev": [5.0, 5.5, 6.0, 6.5, 7.0, 7.5, 8.0, 8.5, 9.0], "epsilon_2": [0.002, 0.014, 0.04, 0.12, 0.238, 0.445, 0.728, 1.116, 1.593]}, "notes_on_the_results": {"remarks": ["HSE06's highest filled and lowest empty levels at Γ, which may be a defect's, lie 5.22, 4.80, 5.50, 4.75 eV apart in the cells. It puts the six levels on each side of the gap 1.10 eV further apart, on average, than r²SCAN does.", "Tauc's line is fitted to the cells' mean r²SCAN spectrum of independent electrons, raised by that much, where α is 30,000 to 200,000 cm⁻¹. α first reaches 10,000 cm⁻¹ at 6.20 eV and 100,000 cm⁻¹ at 7.65 eV.", "The cells' own indices are 1.612, 1.612, 1.640, 1.607, and those cells' mean density is 3.377 g/cm³."]}, "run_times": ["melt and quench on the learned potential PET-MAD-S 1.6 (with VASP's single points, to correct its pressure), 6 runs (97 to 104 atoms): 6,187 to 8,595 s each on 4 vCPUs (AMD EPYC).", "r²SCAN+rVV10 relaxation in VASP, 6 runs (97 to 104 atoms): 352 to 1,188 s each on 16 vCPUs (AMD EPYC, Intel Xeon).", "r²SCAN response to a field in VASP, 4 runs (99 atoms): 708 to 2,192 s each on 16 vCPUs (AMD EPYC, Intel Xeon).", "r²SCAN+rVV10 force constants in VASP, 4 runs (99 atoms): 508 to 628 s each on 16 vCPUs (AMD EPYC, Intel Xeon).", "r²SCAN+rVV10 elastic constants in VASP, 6 runs (97 to 104 atoms): 862 to 1,381 s each on 16 vCPUs (AMD EPYC, Intel Xeon).", "HSE06 levels in VASP, 4 runs (99 atoms): 151 to 233 s each on 16 vCPUs (AMD EPYC, Intel Xeon).", "r²SCAN optical spectrum in VASP, 4 runs (99 atoms): 697 to 1,494 s each on 16 vCPUs (AMD EPYC)."]}